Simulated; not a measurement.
{"formula": "W2Fe5SiB2", "space_group": "P4/mbm", "property": "orbital make-up of the electronic states", "method": {"name": "r²SCAN, with Löwdin's projections of the states", "program": "our DFT code", "known_error": "In our tests on 61 crystals, our DFT code and VASP agreed within 0.05 eV on a centre and 1 point on a share nine times in ten, but another choice of orbitals often changes a share by 10 to 60% of itself, and typically moves a centre by 0.1 eV, or by 0.3 for an early metal's d and 0.7 for a metal's p."}, "notes": ["Our DFT code projects the states on free atoms' orbitals, made orthogonal by Löwdin's method, and our own script averages over energy, so counts and shares are approximate.", "A shell's centre is the mean energy of the middle 80% of its filled states, over all its element's atoms, and its marks are the means around their 10% and 90% points. Its count includes its share of the bonds, so a formally empty shell has one too.", "Energies are from the Fermi level, and states are counted down to −12 eV, or −17 for W 5d, Si 3p and B 2p. A shell may have gaps between its marks, so its centre is a mean and needn't be a level. Weight in a distant band can pull a mark far out, and the centre too.", "Densities of states are of both spins, and are converged to about 5%, except beside narrow peaks and in dips. Those at the Fermi level are averaged over about 0.1 eV, so beside a steep edge they take in its tail.", "The rest of the states lies in shells that aren't named, such as most elements' outer s, or in no orbital, as between the atoms. Most metals' empty p shells aren't projected on, so their neighbours' counts and shares take in part of that weight.", "These states are calculated without spin–orbit coupling, which would split W 5d.", "The remaining notes are on the crystal's structure and ground state.", "r²SCAN puts the magnetic metals Cr, Fe and Co too low in energy beside many of their compounds, so one that has been made can seem unstable, most of all where that element is among its competing phases.", "r²SCAN can give a metal moments that are too large, or that the real one lacks, and can choose the wrong order."], "structure": {"cell": {"a": 8.624, "c": 2.764}, "sites": [["W", "4g", 0.1781, 0.6781, 0], ["Fe", "2c", 0, 0.5, 0.5], ["Fe", "8j", 0.0627, 0.213, 0.5], ["Si", "2a", 0, 0, 0], ["B", "4g", 0.3769, 0.8769, 0]], "relaxed_in": "r²SCAN", "starting_structure": "a calculated one from the Alexandria database"}, "values": {"filled_shells": {"W 5d": {"electrons_per_atom": 4.9, "centre_eV": -3.52, "lower_mark_eV": -6.6, "upper_mark_eV": -1.1}, "Fe 3d": {"electrons_per_atom": 6.9, "centre_eV": -2.53, "lower_mark_eV": -5.2, "upper_mark_eV": -0.8}, "Si 3p": {"electrons_per_atom": 2.9, "centre_eV": -5.07, "lower_mark_eV": -8.4, "upper_mark_eV": -2.4}, "B 2p": {"electrons_per_atom": 2.7, "centre_eV": -4.92, "lower_mark_eV": -7.6, "upper_mark_eV": -2.4}}, "states_at_the_fermi_level_per_eV_per_atom": 0.59, "mean_states_per_eV_per_atom_in_ranges_from_the_fermi_level": {"−1.5 to 0 eV": 0.81, "−0.3 to 0 eV": 0.44, "0 to 0.3 eV": 0.46, "0 to 1.5 eV": 0.72}, "shares_at_the_fermi_level_percent": {"Fe 3d": 65, "W 5d": 26, "B 2p": 2, "Si 3p": 1, "the rest": 6}, "states_at_the_fermi_level_per_eV_per_atom_of_its_element": {"W 5d": 0.78, "Fe 3d": 0.77, "Si 3p": 0.059, "B 2p": 0.07}}, "ground_state": {"method": "r²SCAN", "program": "our DFT code", "energy_above_hull_meV_per_atom": 121, "magnetic_order": "antiferromagnetic"}, "notes_on_the_results": {"notes": ["Within 1.5 eV of the Fermi level the density of states, per eV and atom and averaged over about 0.1 eV, is highest (1.39) at −1.15 eV. Within 1.5 eV of the Fermi level it is lowest (0.22) at −0.35 eV."]}, "run_times": {"this_property": ["Our DFT code, r²SCAN single point with density of states (40 atoms, 112 k-points, 768-point k-mesh for the density of states, spin-polarised): 6.3 min on 16 vCPUs (AMD EPYC)."]}}